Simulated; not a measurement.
{"formula": "MgIn6Cl8", "space_group": "R-3", "property": "orbital make-up of the electronic states", "method": {"name": "r²SCAN+rVV10, with Löwdin's projections of the states", "program": "our DFT code", "known_error": "In our tests on 61 crystals, our DFT code and VASP agreed within 0.05 eV on a centre and 1 point on a share nine times in ten, but another choice of orbitals often changes a share by 10 to 60% of itself, and typically moves a centre by 0.1 eV, or by 0.3 for an early metal's d and 0.7 for a metal's p."}, "notes": ["Our DFT code projects the states on free atoms' orbitals, made orthogonal by Löwdin's method, and our own script averages over energy, so counts and shares are approximate.", "A shell's centre is the mean energy of the middle 80% of its filled states, over all its element's atoms, and its marks are the means around their 10% and 90% points. Its count includes its share of the bonds, so a formally empty shell has one too.", "Energies are from the valence-band top, and states are counted down to −17 eV. A shell may have gaps between its marks, so its centre is a mean and needn't be a level. Weight in a distant band can pull a mark far out, and the centre too.", "The shares of the highest filled and the lowest empty state are means over any states that are degenerate with them. Those within 0.3 eV can differ, since a flatter band nearby can outweigh that state.", "The rest of the states lies in shells that aren't named, such as most elements' outer s, or in no orbital, as between the atoms. Most metals' empty p shells aren't projected on, so their neighbours' counts and shares take in part of that weight.", "These states are calculated without spin–orbit coupling, which would split In 5p.", "The remaining notes are on the crystal's structure and ground state.", "The gap of a halide in r²SCAN+rVV10 is typically 25 to 35% too narrow, by our tests."], "caution": "The crystal's structure or ground state is in some doubt; see the notes after the results.", "values": {"filled_shells": {"In 5s": {"electrons_per_atom": 1.8, "centre_eV": -2.25, "lower_mark_eV": -5.1, "upper_mark_eV": -0.2}, "In 5p": {"electrons_per_atom": 0.9, "centre_eV": null, "lower_mark_eV": null, "upper_mark_eV": -0.5}, "Cl 3p": {"electrons_per_atom": 5.5, "centre_eV": -2.92, "lower_mark_eV": -4.7, "upper_mark_eV": -1.4}}, "shares_within_0.3_eV_of_the_valence_band_top_percent": {"In 5s": 59, "Cl 3p": 31, "In 5p": 9, "the rest": 1}, "shares_within_0.3_eV_of_the_conduction_band_bottom_percent": {"In 5p": 80, "Cl 3p": 8, "In 5s": 3, "the rest": 9}, "shares_of_the_highest_filled_state_percent": {"In 5s": 62, "Cl 3p": 30, "In 5p": 7, "the rest": 1}, "shares_of_the_lowest_empty_state_percent": {"In 5p": 82, "Cl 3p": 8, "In 5s": 2, "the rest": 9}}, "structure": {"cell": {"a": 9.291, "c": 17.165}, "sites": [["Mg", "3a", 0, 0, 0], ["In", "18f", 0.0094, 0.4036, 0.912], ["Cl", "6c", 0, 0, 0.2772], ["Cl", "18f", 0.0367, 0.7994, 0.9183]], "relaxed_in": "r²SCAN+rVV10", "starting_structure": "a calculated one from the Alexandria database"}, "ground_state": {"method": "r²SCAN+rVV10", "program": "our DFT code", "energy_above_hull_meV_per_atom": 28, "magnetic_order": "none"}, "notes_on_the_results": {"notes": ["Part of In 5p lies far down, among the s bands, which pull its lower mark down to −15.2 eV, and can pull its centre too, which comes out at −4.49 eV, so neither is given as a value.", "The remaining notes are on the crystal's structure and ground state.", "The crystal's relaxation moved far from the starting structure."]}, "run_times": {"this_property": ["Our DFT code, r²SCAN+rVV10 single point with density of states (15 atoms, 4×4×4 k-mesh, 8×8×8 k-mesh for the density of states): 33 s on 16 vCPUs (Intel Xeon)."]}}